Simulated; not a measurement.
{"formula": "Pd12Cu6Sn", "space_group": "R-3", "property": "Mössbauer parameters", "of": {"nucleus": "119Sn"}, "method": {"name": "r²SCAN", "program": "dft", "known_error": "In our tests its isomer shifts missed 27 measured ones by 0.12 mm/s on average, and its splittings were typically a quarter off, and too large for tin(II)."}, "notes": ["The parameters are for atoms at rest. Velocities are for the γ ray of 23.87 keV. The splitting has the sign of eQVzz, for the excited level's tabulated quadrupole moment Q of −132 mb (Stone, IAEA, INDC(NDS)-0833, 2021).", "The isomer shift is against CaSnO₃ or SnO₂, from the density at the nucleus by a straight line that is fitted to the measured shifts of 27 sites. How well it ranks similar crystals hasn't been tested.", "Spin–orbit coupling is left out, which can move the gradients at and beside Sn. In our tests it moved some heavy elements' by next to nothing, and Bi's in Bi₂Se₃ by over half."], "structure": {"cell": {"a": 11.825, "c": 6.676}, "sites": [["Pd", "18f", 0.0128, 0.1421, 0.6628], ["Pd", "18f", 0.065, 0.5596, 0.6716], ["Cu", "18f", 0.0339, 0.2804, 0.3295], ["Sn", "3a", 0, 0, 0]], "relaxed_in": "r²SCAN", "starting_structure": "a calculated one from the Alexandria database"}, "values": {"sites": {"Sn": {"isomer_shift_mm_per_s": 1.38, "quadrupole_splitting_mm_per_s": -0.05, "Vzz_1e21_V_per_m2": 0.6, "asymmetry": 0, "Vzz_axis": "along c"}}}, "ground_state": {"method": "r²SCAN", "program": "dft", "energy_above_hull_meV_per_atom": 31, "magnetic_order": "none"}, "notes_on_the_results": {"notes": ["By Löwdin's projections, Sn's valence shell holds 1.29 s and 2.62 p electrons, of which the p orbital along the axis of Vzz holds 0.87 electrons, and the two across it 0.87 each on average. These counts move charge from anions to cations, so they compare only between sites with like neighbours, and to about 0.03 electron. In our tests an imbalance of under 0.2 electron followed the gradient poorly. In a few test crystals an s electron was worth about +3.6 mm/s of shift, and a p electron −0.4."]}, "run_times": {"this_property": ["r²SCAN single point with electric field gradients, 2 runs (19 atoms): 28 s (392 k-points) and 56 s (756 k-points) on 16 vCPUs (Intel Xeon).", "r²SCAN single point (19 atoms, 392 k-points): 54 s on 16 vCPUs (Intel Xeon).", "Together these used 37 vCPU-minutes."]}}